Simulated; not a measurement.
{"material": "amorphous SiO₂/largely crystalline HfO₂ with an oxide layer of 50% Ca and 50% Sc", "family": "dipole layers between amorphous silica and largely crystalline hafnia", "design": {"dopant": "Sc", "codopant": "Ca", "share": 50}, "added_cations_1e14_per_cm2": {"Ca": 3.63, "Sc": 3.63}, "method": "Learned potentials made this structure. NEP89 quenched the two films, and PET-MAD relaxed them, and then, with every mass set to 25 u, melted the middle of the stack at 5000 K, held it at 3200 K for 4.5 ps, cooled it to 1400 K in 9 ps and then to 100 K, and relaxed it. r²SCAN at 500 eV (PAW, Γ point, dipole correction) then relaxed it for up to 12 steps, towards 0.12 eV/Å. Atoms tagged 0 stayed where the potentials put them, and those tagged 2 moved as one body. The undoped stacks' and crystalline oxides' values were calculated beforehand in the DFT code, with the same PAW files. A threshold shift is the vacuum step of a blank, which is the same stack with a layer of HfO₂, less this stack's.", "check_against_measurements": "This method missed its check: for six elements, differences between mean shifts were 0.32 V off, where 0.25 was allowed and predicting no change gives 0.44. That supports a large change's direction, and not its size. The other quantities are unchecked. No measured shift was compared for Ca. Measured with Sc alone, in other stacks: −0.05 V for a whole film of its oxide, with fixed charge taken out (Adachi et al., ECS Transactions 11(4), 157, 2007).", "limits": "There is no silicon channel, gate metal or fixed charge, and the layer was put at the interface by hand. The potentials have no explicit long-range electrostatics. PET-MAD's energies favour large dipoles more than r²SCAN's do, so it probably exaggerates differences between layers. The slab's free faces can set its gap. The melt's height is fixed by an assumed volume for each oxide, which the added thickness mostly repeats.", "note": "This is one small glass. Its step scatters from glass to glass by 0.6 to 1.2 V, depending on the layer, so only the mean of many is a prediction. A state's shares are as the DFT code divides it among the atoms, and another division would give other shares.", "zero_of_the_shifts": "The blank only adds HfO₂ to HfO₂, which should shift nothing, yet its vacuum step lies 0.26 ± 0.05 V from that of the stack with no layer, for an unknown cause. So the zero of these shifts is unsure by about that much, and those from the blank were mostly more negative than the measured ones.", "threshold_shift_of_all_cells_V": {"mean": -0.496, "standard_error": 0.076, "cells": 128, "mean_from_the_stack_with_no_layer": -0.231}, "r2SCAN": {"vacuum_step_hafnia_less_silica_eV": -0.729, "slab_gap_eV": 4.127, "highest_filled_state_shares": {"O": 0.96, "Si": 0.01, "Hf": 0.01, "Sc": 0.01, "Ca": 0.0}, "lowest_empty_state_shares": {"O": 0.39, "Si": 0.0, "Hf": 0.61, "Sc": 0.0, "Ca": 0.0}, "threshold_shift_V": -0.221, "largest_force_left_eV_per_angstrom": 0.046, "dopants": {"Ca": {"effective_coordination_number": 4.97, "oxygen_bond_angstrom": 2.359, "share_of_its_oxygens_on_Si": 0.45, "share_of_its_oxygens_on_Hf": 0.65}, "Sc": {"effective_coordination_number": 5.21, "oxygen_bond_angstrom": 2.098, "share_of_its_oxygens_on_Si": 0.39, "share_of_its_oxygens_on_Hf": 0.61}}, "Si_O_Si_bridges": 42, "oxygens_on_one_Si": 13, "O_O_bonds": 0}, "structure_from_the_learned_potentials": {"cell_angstrom": [10.5, 10.5, 29.0], "elements": "O O O O Si O O Si O O O Si O O Si O O Si O O O O O O O O O O Si O Si O Si O O Si O Si O O O O Si O Si O O Si O O Si Si Si O O Si O O O O O Si Si O Si Si O Si Si Si O O O O O O O O O O Hf Hf Hf Hf Hf O Hf O O Hf Hf O O O O O O O O Hf O O O Hf Hf O Hf O O Hf Hf O Hf O O Hf O O O O O O Hf O O Hf Hf Hf O O Hf Hf Hf O Hf O O O O O O O O O Sc Ca O Sc O O O O Ca Ca O Sc O O O O Ca Sc", "tags": "010000101011000010001100101101100111011101101010101010001111111000110110212121212221211122121222221122121221111222212111122112112111222211111221111111111111111111", "positions_angstrom": [[1.927, 1.31, 7.855], [4.486, 8.215, 14.052], [3.949, 4.829, 6.084], [0.362, 1.265, 5.734], [1.901, 1.433, 6.222], [4.692, 8.739, 5.6], [3.221, 6.234, 15.325], [2.369, 4.428, 6.214], [4.899, 0.937, 12.314], [0.579, 6.617, 7.658], [1.99, 6.82, 11.025], [5.724, 7.32, 13.471], [9.398, 4.539, 7.435], [5.057, 4.369, 8.284], [8.849, 8.543, 6.279], [2.846, 0.21, 5.708], [10.461, 9.282, 12.456], [0.757, 1.27, 8.971], [10.086, 7.746, 5.558], [2.122, 8.178, 6.079], [9.43, 3.192, 13.34], [2.183, 4.27, 11.248], [7.41, 8.107, 5.646], [7.438, 3.297, 8.66], [5.59, 2.629, 10.318], [5.612, 6.641, 6.893], [4.933, 7.8, 9.593], [3.91, 8.416, 16.713], [5.364, 5.053, 6.854], [3.26, 1.125, 14.714], [4.592, 1.515, 13.816], [6.166, 9.104, 7.718], [8.04, 3.655, 7.183], [1.266, 2.158, 12.48], [0.184, 5.23, 9.765], [8.72, 8.376, 9.467], [9.86, 1.13, 8.167], [10.128, 4.642, 13.747], [3.148, 1.805, 10.612], [0.803, 2.568, 9.893], [2.357, 2.89, 5.66], [8.486, 9.846, 10.173], [6.115, 6.939, 10.428], [6.804, 4.389, 6.372], [1.898, 2.711, 11.098], [1.598, 4.3, 7.669], [4.082, 0.343, 17.706], [5.981, 8.136, 6.41], [5.995, 7.564, 11.898], [1.528, 5.65, 5.459], [4.696, 1.343, 10.759], [9.491, 1.085, 6.58], [6.096, 3.899, 9.455], [8.904, 10.156, 6.128], [3.611, 9.394, 7.906], [0.962, 7.053, 6.14], [5.758, 1.055, 14.909], [10.145, 8.198, 10.188], [6.137, 5.294, 10.337], [0.752, 10.465, 9.998], [5.405, 5.752, 13.586], [10.245, 1.799, 12.955], [3.434, 7.866, 15.24], [8.875, 8.168, 7.854], [4.966, 9.235, 8.797], [0.256, 5.11, 8.173], [6.206, 5.777, 16.156], [1.118, 5.521, 11.128], [3.306, 9.262, 6.306], [9.929, 9.967, 11.058], [4.982, 0.027, 9.791], [8.444, 2.309, 6.36], [2.6, 6.502, 23.479], [2.548, 0.029, 19.835], [2.596, 1.253, 23.482], [9.634, 8.476, 15.729], [6.097, 8.942, 23.538], [2.546, 2.556, 19.737], [4.345, 1.292, 21.528], [1.93, 8.445, 14.943], [9.598, 5.131, 22.008], [4.348, 2.546, 23.112], [0.849, 7.794, 23.109], [9.63, 3.939, 18.148], [7.846, 7.795, 23.109], [9.565, 7.897, 19.396], [2.696, 3.991, 18.305], [7.841, 7.97, 17.493], [7.847, 1.295, 21.527], [0.848, 2.544, 23.11], [0.854, 1.328, 19.353], [2.598, 8.943, 23.541], [9.254, 5.658, 14.713], [0.849, 4.016, 21.721], [0.844, 1.294, 21.526], [2.598, 3.694, 23.539], [9.596, 6.499, 23.48], [7.845, 6.545, 21.525], [5.794, 3.329, 16.144], [0.853, 6.709, 19.354], [6.096, 6.502, 23.479], [9.598, 3.69, 23.533], [2.556, 5.359, 19.905], [2.6, 10.381, 22.013], [9.642, 9.167, 17.741], [6.097, 1.253, 23.482], [6.098, 5.131, 22.008], [9.617, 0.033, 19.827], [9.612, 5.387, 19.867], [7.839, 6.794, 19.332], [4.207, 1.313, 19.476], [7.847, 9.268, 21.722], [6.098, 10.382, 22.012], [9.598, 8.939, 23.533], [6.098, 3.693, 23.536], [7.996, 1.261, 19.341], [4.346, 6.543, 21.522], [9.677, 2.534, 19.577], [5.985, 7.861, 19.286], [4.518, 3.153, 13.786], [6.203, 5.323, 19.794], [4.347, 4.016, 21.722], [4.347, 7.793, 23.109], [8.141, 5.447, 17.747], [4.264, 5.41, 17.928], [7.848, 2.546, 23.11], [7.934, 6.794, 15.788], [6.173, 4.428, 17.808], [4.348, 9.266, 21.723], [0.779, 0.023, 17.725], [4.62, 4.718, 15.037], [4.365, 6.711, 19.453], [9.599, 10.381, 22.01], [0.852, 9.267, 21.723], [2.598, 5.131, 22.009], [7.847, 4.018, 21.72], [6.111, 0.444, 19.768], [9.519, 0.968, 11.792], [3.003, 3.446, 16.304], [0.873, 5.255, 17.881], [4.668, 2.937, 18.42], [9.598, 1.249, 23.482], [0.847, 6.542, 21.525], [7.558, 2.931, 18.254], [2.484, 9.292, 17.975], [5.975, 9.363, 17.548], [9.57, 3.135, 16.32], [4.326, 1.83, 16.323], [0.932, 4.316, 14.664], [2.731, 7.856, 19.393], [10.465, 1.041, 14.42], [7.018, 7.752, 14.362], [0.952, 6.433, 15.822], [1.729, 8.275, 9.576], [0.073, 5.421, 12.397], [0.992, 2.639, 15.723], [7.542, 7.34, 9.811], [0.893, 7.931, 17.681], [8.112, 0.209, 17.586], [1.031, 2.736, 17.815], [7.734, 1.947, 15.803], [0.304, 9.447, 14.336]]}, "structure_after_r2SCAN": {"cell_angstrom": [10.5, 10.5, 29.0], "elements": "O O O O Si O O Si O O O Si O O Si O O Si O O O O O O O O O O Si O Si O Si O O Si O Si O O O O Si O Si O O Si O O Si Si Si O O Si O O O O O Si Si O Si Si O Si Si Si O O O O O O O O O O Hf Hf Hf Hf Hf O Hf O O Hf Hf O O O O O O O O Hf O O O Hf Hf O Hf O O Hf Hf O Hf O O Hf O O O O O O Hf O O Hf Hf Hf O O Hf Hf Hf O Hf O O O O O O O O O Sc Ca O Sc O O O O Ca Ca O Sc O O O O Ca Sc", "tags": "010000101011000010001100101101100111011101101010101010001111111000110110212121212221211122121222221122121221111222212111122112112111222211111221111111111111111111", "positions_angstrom": [[1.927, 1.31, 7.855], [4.855, 8.101, 14.017], [3.949, 4.829, 6.084], [0.362, 1.265, 5.734], [1.901, 1.433, 6.222], [4.692, 8.739, 5.6], [3.559, 6.042, 15.134], [2.369, 4.428, 6.214], [4.843, 0.787, 12.17], [0.579, 6.617, 7.658], [2.073, 6.768, 11.002], [6.066, 7.214, 13.386], [9.398, 4.539, 7.435], [5.057, 4.369, 8.284], [8.849, 8.543, 6.279], [2.846, 0.21, 5.708], [10.721, 9.191, 12.366], [0.757, 1.27, 8.971], [10.086, 7.746, 5.558], [2.122, 8.178, 6.079], [9.627, 2.998, 13.278], [2.311, 4.221, 11.145], [7.41, 8.107, 5.646], [7.438, 3.297, 8.66], [5.622, 2.631, 10.323], [5.612, 6.641, 6.893], [4.958, 7.807, 9.601], [4.366, 8.051, 16.66], [5.364, 5.053, 6.854], [3.344, 1.118, 14.601], [4.691, 1.409, 13.66], [6.166, 9.104, 7.718], [8.04, 3.655, 7.183], [1.44, 2.031, 12.38], [0.226, 5.206, 9.76], [8.752, 8.317, 9.46], [9.86, 1.13, 8.167], [10.4, 4.405, 13.678], [3.192, 1.78, 10.421], [0.792, 2.557, 9.899], [2.357, 2.89, 5.66], [8.531, 9.754, 10.208], [6.169, 6.922, 10.38], [6.804, 4.389, 6.372], [1.987, 2.675, 11.003], [1.598, 4.3, 7.669], [4.474, 0.061, 17.449], [5.981, 8.136, 6.41], [6.19, 7.59, 11.826], [1.528, 5.65, 5.459], [4.724, 1.331, 10.662], [9.491, 1.085, 6.58], [6.104, 3.899, 9.452], [8.904, 10.156, 6.128], [3.611, 9.394, 7.906], [0.962, 7.053, 6.14], [5.88, 0.852, 14.662], [10.198, 8.133, 10.147], [6.138, 5.285, 10.329], [0.798, 10.417, 9.926], [5.757, 5.641, 13.438], [10.441, 1.614, 12.878], [3.816, 7.658, 15.168], [8.875, 8.168, 7.854], [4.966, 9.235, 8.797], [0.256, 5.11, 8.173], [6.593, 5.575, 15.984], [1.222, 5.456, 11.079], [3.306, 9.262, 6.306], [10.035, 9.845, 11.014], [5.057, 0.057, 9.695], [8.444, 2.309, 6.36], [3.032, 6.106, 23.216], [2.978, -0.32, 19.575], [3.028, 0.856, 23.218], [10.025, 8.231, 15.555], [6.53, 8.546, 23.274], [2.976, 2.222, 19.494], [4.777, 0.896, 21.264], [2.343, 8.328, 14.946], [10.031, 4.734, 21.744], [4.78, 2.149, 22.848], [1.282, 7.398, 22.846], [10.057, 3.619, 17.865], [8.279, 7.398, 22.846], [9.987, 7.548, 19.246], [3.105, 3.689, 18.078], [8.264, 7.707, 17.366], [8.28, 0.898, 21.263], [1.281, 2.148, 22.847], [1.293, 1.009, 19.082], [3.031, 8.546, 23.278], [9.608, 5.411, 14.689], [1.282, 3.62, 21.458], [1.276, 0.897, 21.262], [3.031, 3.297, 23.276], [10.029, 6.102, 23.216], [8.278, 6.148, 21.261], [6.221, 3.102, 15.876], [1.259, 6.363, 19.132], [6.529, 6.105, 23.216], [10.031, 3.294, 23.269], [2.99, 5.012, 19.657], [3.033, 9.984, 21.749], [10.055, 8.875, 17.621], [6.53, 0.856, 23.218], [6.53, 4.735, 21.745], [10.028, -0.327, 19.534], [10.04, 5.022, 19.622], [8.27, 6.45, 19.132], [4.626, 0.988, 19.225], [8.28, 8.871, 21.458], [6.53, 9.985, 21.748], [10.031, 8.542, 23.269], [6.531, 3.296, 23.273], [8.418, 0.955, 19.075], [4.778, 6.146, 21.259], [10.119, 2.185, 19.284], [6.406, 7.508, 19.111], [4.758, 3.034, 13.575], [6.62, 4.961, 19.549], [4.78, 3.619, 21.459], [4.78, 7.397, 22.846], [8.564, 5.153, 17.514], [4.687, 5.086, 17.674], [8.281, 2.149, 22.847], [8.305, 6.602, 15.642], [6.612, 4.143, 17.572], [4.78, 8.869, 21.459], [1.194, -0.293, 17.477], [4.984, 4.548, 14.873], [4.768, 6.391, 19.196], [10.032, 9.984, 21.746], [1.284, 8.871, 21.46], [3.031, 4.734, 21.746], [8.28, 3.621, 21.457], [6.533, 0.096, 19.482], [9.631, 0.831, 11.752], [3.441, 3.294, 16.07], [1.297, 4.933, 17.636], [5.104, 2.608, 18.156], [10.031, 0.852, 23.219], [1.279, 6.145, 21.262], [7.974, 2.622, 17.997], [2.875, 8.972, 17.765], [6.398, 9.084, 17.443], [9.995, 2.839, 16.077], [4.737, 1.636, 16.171], [1.292, 4.08, 14.444], [3.123, 7.511, 19.186], [10.73, 0.823, 14.295], [7.404, 7.599, 14.224], [1.313, 6.195, 15.626], [1.805, 8.249, 9.59], [0.206, 5.266, 12.342], [1.568, 2.362, 15.429], [7.585, 7.244, 9.703], [1.264, 7.619, 17.503], [8.512, -0.073, 17.331], [1.509, 2.396, 17.529], [8.159, 1.694, 15.545], [0.671, 9.267, 14.241]]}, "run_times": ["melt and quench of 2 cells with the learned potential PET-MAD, 64 runs (162 atoms): 2,606 to 8,072 s each on 4 vCPUs (AMD EPYC, Intel Xeon).", "r²SCAN relaxation, 128 runs (162 atoms): 84 to 991 s each on 16 vCPUs (AMD EPYC, Intel Xeon).", "HSE06 single point, 4 runs (162 atoms): 425 to 813 s each on 16 vCPUs (AMD EPYC, Intel Xeon)."]}